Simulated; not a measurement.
{"formula": "V2MoRu3", "space_group": "P4/mmm", "property": "optical response and colour of a metal", "method": {"name": "r²SCAN", "program": "dft", "known_error": "In our tests on 21 metals, its reflectance near 633 nm missed the measured one by 4 percentage points in the median, but by 19 to 28 in copper, TiN and AuAl₂, and in an earlier test by 38 in VN."}, "notes": ["The spectrum is that of independent particles, without local fields or spin–orbit coupling. The free electrons' damping isn't calculated, but taken as 0.1 eV. The transitions between bands are smeared by 0.1 eV, and their lifetimes, which would smooth peaks and dips, are left out.", "A reflectance is a flat surface's at normal incidence, and the colour is that of its mirror reflection in daylight. They and ε are means over polarisations. The film is free-standing and has that mean ε, and the sunlight is AM1.5G. The sphere is far smaller than the wavelength, and a value for a range is a mean over photon energy. The dip is the lowest clear local minimum from 390 to 750 nm, and its place is only rough.", "These are the figures of the magnetic order that is given, and can change much with that order. The plasma energy and colour can be far off if the moments are false.", "The lowest plasmon is taken as the first energy at which ε₁ rises through zero with an ε₂ under 2, or under 5 if that zero is sharp. The strongest peak of energy loss can lie far higher. Over 8 eV ε₁ often grazes zero, so the plasmon can be many eV wide, and another zero could have counted. Its energy hasn't been tested against measurement."], "caution": "The crystal's structure or ground state is in some doubt; see the notes after the results.", "values": {"unscreened_plasma_energy_of_free_electrons_eV": 4.66, "least_unscreened_plasma_energy_over_polarisations_eV": 2.64, "polarisation_of_plasmon_and_onset": "across c", "lowest_plasmon_eV": 10.65, "interband_onset_eV": null, "reflectance_percent": {"450 nm": 63, "550 nm": 63, "633 nm": 64, "650 nm": 64}, "permittivity_at_633_nm": {"ε1": 4.3, "ε2": 42}, "dip_in_reflectance": {"wavelength_nm": 440, "reflectance_percent": 63}, "interband_ε2": {"0.5 eV": 83, "0.75 eV": 67, "1 eV": 62, "1.25 eV": 55, "1.5 eV": 46, "2 eV": 41, "3 eV": 35, "5 eV": 12}, "colour_CIELAB": {"L*": 84, "a*": 0, "b*": 0, "C*": 0}, "sunlight_absorbed_by_an_opaque_piece_percent": 34, "daylight_through_a_10_nm_film_percent": 10, "width_of_hyperbolic_range_eV": 0.0, "absorption_of_a_small_sphere_in_water_um2_per_um3": {"400 to 700 nm": 6.9, "700 to 1350 nm": 2.7}, "mean_interband_ε2_from_800_to_2500_nm": 61}, "structure": {"cell": {"a": 2.903, "c": 9.844}, "sites": [["V", "2g", 0, 0, 0.3397], ["Mo", "1a", 0, 0, 0], ["Ru", "1d", 0.5, 0.5, 0.5], ["Ru", "2h", 0.5, 0.5, 0.1946]], "relaxed_in": "r²SCAN", "starting_structure": "a calculated one from the Alexandria database"}, "ground_state": {"method": "r²SCAN", "program": "dft", "energy_above_hull_meV_per_atom": 77, "magnetic_order": "ferromagnetic", "kind_of_order_is_decided_in_this_method": false}, "notes_on_the_results": {"notes": ["The free electrons' plasma energy is 4.66 eV (5.4 across c and 2.6 along c). The plasmon is given for light polarised across c, where the crystal conducts best. That polarisation's ε₁ first rises through zero at 0.95 eV, but with an ε₂ of 60 that is too damped to count as a plasmon. The lowest zero that is sharp, or has little loss, is the plasmon at 10.65 eV.", "For light polarised across c, the ε₂ of the transitions between bands is already over 1 at 0.3 eV, the lowest energy that is looked at, so no onset is given. A clear window, in which it stays under 1 just above the plasmon, is looked for only where the plasmon lies under 5 eV.", "The absorption of a small sphere of it in water has no strong, clear peak between 0.5 and 5 eV, but rises to 31 μm² per μm³ by 5 eV. The sphere's plasmon needs ε₁ near −3.5 and a small ε₂.", "From 0.3 eV, the lowest energy that is looked at, to 0.94 eV, ε₁ is negative for one polarisation and positive for another, and that is the widest of several such stretches. But to count as hyperbolic it has to be larger in size than ε₂ in both, and no such range is 0.05 eV wide. Within that stretch it comes nearest at 0.48 eV, where ε is −80 + 112i across c and 53 + 87i along c.", "The remaining notes are on the crystal's structure and ground state.", "The magnetic order is undecided, since the lowest states are too close to rank with confidence. DFT often gives a metal weak moments that the real one lacks, so this one's may not be real."]}, "run_times": {"this_property": ["r²SCAN single point with independent-particle optics (6 atoms, 1,152 k-points, 104 bands, k·p interpolation between the k-points, spin-polarised): 2.9 min on 4 vCPUs (AMD EPYC)."]}}